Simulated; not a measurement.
{"formula": "SrMgAsI", "space_group": "R-3m", "property": "spin–orbit splittings at the band edges", "method": {"name": "r²SCAN with spin–orbit coupling", "program": "dft", "known_error": "In our tests on 11 semiconductors with no atom heavier than tellurium, r²SCAN's split-off energies were typically 5% under the measured ones (in Carrier and Wei, arXiv:cond-mat/0403409), while its gaps are usually too narrow, and its spin splittings have had only one test against measurement (Sakano et al., arXiv:1205.3005)."}, "notes": ["The bands, and so the gap, were made self-consistent with spin–orbit coupling, with no atom moved.", "The crystal has an inversion, which with time reversal keeps every level twofold, so no band's spins are split.", "Coordinates of k are in the reciprocal axes of the conventional cell.", "The remaining notes are on the crystal's structure and ground state.", "The gap in r²SCAN+rVV10 is typically 20 to 30% too narrow, by our tests.", "With spin–orbit coupling a gap in r²SCAN+rVV10 is usually too narrow, so it needn't be nearer the real one than the gap without."], "caution": "Some of these results are doubtful; see the notes after them.", "structure": {"cell": {"a": 4.468, "c": 44.023}, "sites": [["Sr", "6c", 0, 0, 0.0834], ["Mg", "6c", 0, 0, 0.3118], ["As", "6c", 0, 0, 0.3731], ["I", "6c", 0, 0, 0.2057]], "relaxed_in": "r²SCAN+rVV10", "starting_structure": "a calculated one from the Alexandria database"}, "values": {"r²SCAN_gap_without_the_coupling_eV": 2.17, "r²SCAN_gap_with_the_coupling_eV": 2.06, "valence_top_at": "Γ", "conduction_bottom_at": "zone-boundary point k = (0, 0.5, 1)", "valence_spin_splitting_meV": 0, "valence_spin_splitting_coefficient_α_eV_Å": 0, "conduction_spin_splitting_meV": 0, "conduction_spin_splitting_coefficient_α_eV_Å": 0}, "ground_state": {"method": "r²SCAN+rVV10", "program": "dft", "energy_above_hull_meV_per_atom": 21, "magnetic_order": "none"}, "notes_on_the_results": {"notes": ["Without the coupling, the valence edge at Γ has three levels within 169 meV. With it, the second pair of levels there lies 65 meV lower than the first, and the third 394 meV lower. The closest fit to one threefold level has a split-off energy of 327 meV. That doesn't count as a value, since without the coupling another level lies only 242 meV beyond them, and may be among those pairs.", "Without the coupling, the conduction edge isn't a threefold level that lies clear of the other bands, so it gets no split-off energy."]}, "run_times": {"this_property": ["r²SCAN single point, 2 runs (8 atoms): 3 s (49 k-points) and 5 s (169 k-points) on 4 vCPUs (AMD EPYC).", "r²SCAN single point with band energies, 2 runs (8 atoms, 49 k-points): 7 s (bands at 21 k-points) and 8 s (bands at 42 k-points) on 4 vCPUs (AMD EPYC).", "r²SCAN+SOC single point with band energies (8 atoms, 49 k-points, with a search for the band edges over many further k-points): 22 s on 16 vCPUs (Intel Xeon).", "Together these used 7.4 vCPU-minutes."]}}